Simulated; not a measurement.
{"formula": "Mg4ZnSe5", "space_group": "R3m", "property": "relaxed structure and formation energy", "method": {"name": "r²SCAN+rVV10", "program": "dft", "known_error": "On compounds with a large volume per atom in our tests, it missed measured formation enthalpies by 0.06 eV per atom and volumes by 1.7% on average. Its competing phases and elements may have used any of our builds. Put on one zero, their energies agreed within 0.13 meV per atom in nine of ten, but about one magnetic run in fifty ended in another state."}, "notes": ["A learned potential took the relaxation's first steps, and DFT finished it. No distortion of lower symmetry was looked for, except any that an order of spins or orbitals brings, so the crystal may be unstable against one.", "The hull is built from a list of measured and predicted phases of these elements, in the same method. Most of those were relaxed by a learned potential and then loosely by DFT, which in a few left the potential's cell as it was.", "A label such as Mg1 counts that element's sites, in the structure's order.", "The formation energy is relative to hcp Mg, hcp Zn and trigonal Se.", "Our list of phases has no other structure of this formula, so none was compared.", "The gap in r²SCAN+rVV10 is typically 20 to 30% too narrow, by our tests."], "values": {"formation_energy_eV_per_atom": -1.315, "energy_above_hull_meV_per_atom": 30, "cohesive_energy_eV_per_atom": 3.56, "band_gap_eV": 2.54, "gap_is_direct": true, "least_direct_gap_eV": 2.54, "density_g_per_cm3": 3.66, "volume_Å3_per_atom": 25.29, "magnetic_order": "none", "dimensions_of_bonding": 3, "is_polar": true, "nearest_neighbours_Å": {"Zn–Se": 2.45, "Mg–Se": 2.55}, "neighbours": {"Mg1, Mg2, Mg3 and Mg4": "4 Se at 2.55 to 2.57 Å [MgSe₄ tetrahedron]", "Zn": "4 Se (1 at 2.45 and 3 at 2.51 Å) [ZnSe₄ tetrahedron]", "Se1": "3 Zn at 2.51 Å and 1 Mg at 2.57 Å", "Se2, Se3 and Se5": "4 Mg at 2.55 to 2.57 Å", "Se4": "1 Zn at 2.45 Å and 3 Mg at 2.55 Å"}, "lowest_mixture_of_other_formulas": [{"formula": "MgSe", "space_group": "Fm-3m", "share_of_atoms": 0.8, "formation_energy_eV_per_atom": -1.473, "structure_is_from": "the Materials Project"}, {"formula": "ZnSe", "space_group": "F-43m", "share_of_atoms": 0.2, "formation_energy_eV_per_atom": -0.828, "structure_is_from": "the Materials Project"}], "energy_above_that_mixture_meV_per_atom": 30}, "structure": {"cell": {"a": 4.146, "c": 50.966}, "sites": [["Mg", "3a", 0, 0, 0], ["Mg", "3a", 0, 0, 0.1979], ["Mg", "3a", 0, 0, 0.4011], ["Mg", "3a", 0, 0, 0.5989], ["Zn", "3a", 0, 0, 0.7994], ["Se", "3a", 0, 0, 0.1475], ["Se", "3a", 0, 0, 0.3508], ["Se", "3a", 0, 0, 0.5486], ["Se", "3a", 0, 0, 0.7514], ["Se", "3a", 0, 0, 0.9497]], "relaxed_in": "r²SCAN+rVV10", "before_relaxation": {"source": "a calculated one from the Alexandria database", "space_group": "R3m", "cell": {"a": 4.199, "c": 51.608}, "sites": [["Mg", "3a", 0, 0, 0], ["Mg", "3a", 0, 0, 0.1983], ["Mg", "3a", 0, 0, 0.4009], ["Mg", "3a", 0, 0, 0.5991], ["Zn", "3a", 0, 0, 0.7994], ["Se", "3a", 0, 0, 0.1479], ["Se", "3a", 0, 0, 0.3507], ["Se", "3a", 0, 0, 0.5489], ["Se", "3a", 0, 0, 0.7513], ["Se", "3a", 0, 0, 0.9498]]}}, "notes_on_the_results": {"notes": ["Through their 4 Se, Mg1 and Mg4 each share corners with 12 Mg (Mg–Se–Mg 109 to 110°). Through their 4 Se, Mg2 and Mg3 each share corners with 9 Mg (Mg–Se–Mg 109 to 110°) and 3 Zn. Through its 4 Se, Zn shares corners with 6 Mg and 6 Zn (Zn–Se–Zn 111°).", "The relaxed crystal is itself among the listed phases, one from Alexandria.", "No moments survive from a start with parallel spins.", "The band gap is direct, at Γ."]}, "run_times": {"relaxation_and_ground_state": ["The learned potential PET-MAD, first guess at the structure, which DFT may not use (10 atoms): 8 s on 4 vCPUs (AMD EPYC).", "r²SCAN+rVV10 single point, 2 runs (10 atoms): 10 s (196 k-points) and 15 s (49 k-points, spin-polarised) on 4 vCPUs (Intel Xeon 6975P-C).", "r²SCAN+rVV10 relaxation (10 atoms, 49 k-points, 4 steps): 14 s on 4 vCPUs (Intel Xeon Platinum 8488C).", "r²SCAN+rVV10 single point with band energies, 2 runs (10 atoms, 49 k-points): 6 s (bands at 3 k-points) and 35 s (bands at 28 k-points) on 4 vCPUs.", "Together these used 5.9 vCPU-minutes."]}}